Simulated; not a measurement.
{"formula": "CaCu3Al2", "space_group": "Cmmm", "property": "optical response and colour of a metal", "method": {"name": "r²SCAN", "program": "dft", "known_error": "In our tests on 21 metals, its reflectance near 633 nm missed the measured one by 4 percentage points in the median, but by 19 to 28 in copper, TiN and AuAl₂, and in an earlier test by 38 in VN."}, "notes": ["The spectrum is that of independent particles, without local fields or spin–orbit coupling. The free electrons' damping isn't calculated, but taken as 0.1 eV. The transitions between bands are smeared by 0.1 eV, and their lifetimes, which would smooth peaks and dips, are left out.", "A reflectance is a flat surface's at normal incidence, and the colour is that of its mirror reflection in daylight. They and ε are means over polarisations. The film is free-standing and has that mean ε, and the sunlight is AM1.5G. The sphere is far smaller than the wavelength, and a value for a range is a mean over photon energy.", "r²SCAN puts the filled d bands of Cu too high, so any transitions from them begin too low, in a true metal by some tenths of an eV.", "The lowest plasmon is taken as the first energy at which ε₁ rises through zero with an ε₂ under 2, or under 5 if that zero is sharp. The strongest peak of energy loss can lie far higher. Over 8 eV ε₁ often grazes zero, so the plasmon can be many eV wide, and another zero could have counted. Its energy hasn't been tested against measurement."], "caution": "The crystal's structure or ground state is in some doubt; see the notes after the results.", "structure": {"cell": {"a": 5.261, "b": 8.933, "c": 4.099}, "sites": [["Ca", "2a", 0, 0, 0], ["Cu", "2c", 0.5, 0, 0.5], ["Cu", "4i", 0, 0.335, 0], ["Al", "4f", 0.25, 0.25, 0.5]], "relaxed_in": "r²SCAN", "starting_structure": "a guess, made by putting other elements into another crystal's structure, and relaxing or resizing it with learned potentials"}, "values": {"unscreened_plasma_energy_of_free_electrons_eV": 5.85, "least_unscreened_plasma_energy_over_polarisations_eV": 5.42, "polarisation_of_plasmon_and_onset": "along c", "lowest_plasmon_eV": 13.9, "interband_onset_eV": null, "reflectance_percent": {"450 nm": 49, "550 nm": 54, "633 nm": 60, "650 nm": 62}, "permittivity_at_633_nm": {"ε1": -6.1, "ε2": 8.9}, "interband_ε2": {"0.5 eV": 110, "0.75 eV": 59, "1 eV": 24, "1.25 eV": 16, "1.5 eV": 11, "2 eV": 8.8, "3 eV": 9.6, "5 eV": 6.1}, "plasmonic_quality_−ε1/ε2_at_633_nm": 0.69, "colour_CIELAB": {"L*": 79, "a*": 1, "b*": 6, "C*": 6}, "sunlight_absorbed_by_an_opaque_piece_percent": 30, "daylight_through_a_10_nm_film_percent": 37, "width_of_hyperbolic_range_eV": 0.0, "absorption_of_a_small_sphere_in_water_um2_per_um3": {"400 to 700 nm": 25, "700 to 1350 nm": 4.3}, "mean_interband_ε2_from_800_to_2500_nm": 39}, "ground_state": {"method": "r²SCAN", "program": "dft", "energy_above_hull_meV_per_atom": 12, "magnetic_order": "none"}, "notes_on_the_results": {"notes": ["The free electrons' plasma energy is 5.85 eV (5.5 along a, 5.4 along b and 6.6 along c). The plasmon is given for light polarised along c, where the crystal conducts best. That polarisation's ε₁ first rises through zero at 1.99 eV, but with an ε₂ of 11 that is too damped to count as a plasmon. The lowest zero that is sharp, or has little loss, is the plasmon at 13.90 eV.", "Up to 8 eV, the mean ε₂ of the transitions between bands has local peaks of 112 at 0.4 eV and 11 at 2.2 eV. For light polarised along c, the ε₂ of the transitions between bands is already over 1 at 0.3 eV, the lowest energy that is looked at, so no onset is given. A clear window, in which it stays under 1 just above the plasmon, is looked for only where the plasmon lies under 5 eV.", "At 633 nm, by axis, ε is −8.2 + 7.8i along a, −9.6 + 8.6i along b and −0.47 + 10i along c. Depending on the polarisation, it reflects 66% along a, 69% along b and 44% along c, a contrast of 25 points.", "The absorption of a small sphere of it in water has no strong, clear peak between 0.5 and 5 eV, but rises to 87 μm² per μm³ by 5 eV. The sphere's plasmon needs ε₁ near −3.5 and a small ε₂.", "From 2.97 eV to 3.15 eV, ε₁ is negative for one polarisation and positive for another, and that is the widest of several such stretches. But to count as hyperbolic it has to be larger in size than ε₂ in both, and no such range is 0.05 eV wide. Within that stretch it comes nearest at 3.08 eV, where ε is −3.8 + 11i along a, 0.42 + 8.6i along b and −4.0 + 9.7i along c.", "The remaining notes are on the crystal's structure and ground state.", "Learned potentials relaxed some other structures of this formula and put them higher, and DFT didn't calculate them, so one may still be lower."]}, "run_times": {"this_property": ["r²SCAN single point with independent-particle optics (6 atoms, 576 k-points, 144-point k-mesh for the optics, 73 bands, k·p interpolation between the k-points): 37 s on 4 vCPUs (AMD EPYC)."]}}